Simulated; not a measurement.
{"formula": "Na2LiUSe4", "space_group": "Fmmm", "property": "magnetic ground state among collinear orders", "method": {"name": "r²SCAN", "program": "dft", "known_error": "On compounds of Ce, Yb and the actinides in our tests, it told rightly whether a magnet has a net moment or is an antiferromagnet in 29 of 41, and gave moments to 30 of 43 that have no magnetic order. Its competing phases and elements may have used any of our builds. Put on one zero, their energies agreed within 0.13 meV per atom in nine of ten, but about one magnetic run in fifty ended in another state."}, "notes": ["The moments are spins alone, and a site's is that within a sphere whose radius is about 0.4 of its atom's shortest bond.", "A label such as Se3 counts that element's sites, in the structure's order.", "The values with spin–orbit coupling rest on a further run, with no atom moved and the spins started along c. All the others leave it out. A small change in an actinide's spin doesn't show that the coupling matters little.", "A partly filled 5f shell has several states in r²SCAN, and a calculation can end in one that is up to 0.1 eV per atom above the lowest, with another gap and another ranking of the magnetic orders.", "The moments on uranium are the spins alone, without the orbital moment, which opposes the spin and is usually as large or larger. The real moments on uranium, and their order, may be quite different, or they may vanish.", "r²SCAN puts the filled 5f levels of uranium too high and the empty ones too low, so the real gap may be much wider than r²SCAN's.", "With spin–orbit coupling a gap in r²SCAN is usually too narrow, so it needn't be nearer the real one than the gap without."], "caution": "Some of these results are doubtful; see the notes after them.", "values": {"magnetic_order": "antiferromagnetic", "kind_of_order_is_decided_in_this_method": true, "net_moment_μB_per_formula_unit": 0.0, "site_moments_μB": {"U": [1.34, -1.34], "Se3": [0.08, -0.08]}, "with_spin_orbit": {"sizes_of_spin_moments_μB": {"U": 1.21}}, "without_it_on_the_same_k_points": {"sizes_of_spin_moments_μB": {"U": 1.34}}, "list_of_orders": [{"order": "the ground state's order (spins opposed in all of the U–U pairs at 4.30 Å, all at 5.65 Å and all at 6.94 Å)", "energy_meV_per_magnetic_atom": -14.1}, {"order": "spins opposed in all of the U–U pairs at 4.30 Å, all at 5.65 Å and none at 6.94 Å", "energy_meV_per_magnetic_atom": -12.8}, {"order": "spins opposed in none of the U–U pairs at 4.30 Å, all at 5.65 Å and none at 6.94 Å", "energy_meV_per_magnetic_atom": -10.4}, {"order": "spins opposed in all of the U–U pairs at 4.30 Å, half at 5.65 Å and half at 6.94 Å", "energy_meV_per_magnetic_atom": -9.3}, {"order": "parallel spins", "energy_meV_per_magnetic_atom": 0}]}, "structure": {"cell": {"a": 8.214, "b": 11.523, "c": 16.35}, "sites": [["Na", "8e", 0.25, 0.25, 0], ["Na", "8i", 0, 0, 0.1204], ["Li", "8f", 0.25, 0.25, 0.25], ["U", "8i", 0, 0, 0.3685], ["Se", "8d", 0.25, 0, 0.25], ["Se", "8g", 0.2747, 0, 0], ["Se", "16m", 0, 0.2306, 0.367]], "relaxed_in": "r²SCAN", "starting_structure": "a calculated one, made by putting other elements into a structure from the Materials Project or the Crystallography Open Database and relaxing it with the learned potential PET-OMat"}, "ground_state": {"method": "r²SCAN", "program": "dft", "energy_above_hull_meV_per_atom": 28}, "notes_on_the_results": {"notes": ["By their coarse meshes of k-points, the list's energies can be several meV off.", "Spins are opposed in all of the U–U pairs at 4.30 Å and in all at 5.65 Å. The spins form alternating (001) layers, 3.9 to 4.3 Å apart. The pairs that Se bridges at over 140° are U–Se–U at 5.65 Å (180°), all opposed.", "This is the lowest state found from 11 collinear starts. The list's distances and energies, per U, are from rougher runs with fewer k-points, on the structure relaxed from parallel spins. With the full k-points, and relaxed only where that promised a gain, this state lies 14.0 meV per U below parallel spins. Relaxing this order promised next to no gain, so its structure is the one to which the parallel start relaxed. The list leaves out further states, from −9.0 up."]}}